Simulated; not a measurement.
{"material": "Ti₄P₃ on ZnO(10-10)", "family": "contacts to zinc oxide and gallium oxide", "design": {"semiconductor": "ZnO", "face": "(10-10)", "contact": "Ti4P3"}, "name": "Ti₄P₃ on ZnO(10-10)", "semiconductor": "ZnO", "semiconductor_face": "(10-10)", "contact": "Ti4P3", "contact_structure": "relaxed from COD 1539452", "contact_space_group": "I-43d", "spin": "none, so any magnetic order is left out", "terminating_element": null, "segregated_element": null, "method": "Periodic cells of alternating semiconductor and contact, each with two interfaces and its own orientation of the contact, which takes the strain. The learned potential PET-MAD chose each cell's endings and arrangement. Our DFT code then relaxed all but the semiconductor's middle in r²SCAN (PAW, 480 eV). A barrier joins r²SCAN's Fermi level to the bulk's HSE06 band edges through the electrostatic potential in that middle, with spin–orbit coupling in the valence edge. It and the interface energy are means of the cell's two interfaces. The interface energy is against the bulk semiconductor and the strained contact, whose strain energy is the learned potential's, at the chemical potentials given, which are in the middle of any range that is left free, and against the pure element for any added atoms. That with no reservoir has each cell at the potentials that favour it least, of those that the two crystals allow. A relaxation has settled once its forces are under 0.12 eV/Å and the next step promises under 0.03 eV, or once they are under 0.35 eV/Å and two steps have gained under 0.03 eV.", "check_against_measurements": {"summary": "This method failed its comparison with measurements on such contacts. Against published electron barriers of 28 contacts on ZnO and β-Ga₂O₃, it was 0.57 eV off (root mean square), and 0.28 eV too low on average. The difference between two contacts was 0.75 eV off, which is worse than the 0.25 eV of predicting none, as it makes barriers vary with the metal far more than measured ones do. Compounds and interface energies are unchecked. That comparison came before the search was made to favour stoichiometric faces, and a rerun of most of its cases was still worse than predicting none. The calculated gaps of ZnO and β-Ga₂O₃ are only 2.50 and 4.19 eV, against a measured 3.35 (as quoted in Allen's thesis, University of Canterbury, 2008) and 4.88 (as quoted by Mock et al., Physical Review B 96, 245205, 2017), so hole barriers are probably too low. So these values are this method's, and aren't known to be a real contact's.", "properties": {}}, "notes": ["every interface is clean and at 0 K; the search lets the outer 3 to 4 Å of each crystal mix, which for a reactive metal can take up most or all of the contact, as that may be only 11 Å thick", "the search is short and can miss the lowest arrangement, and the barriers have no image lowering or band bending", "the k-mesh is shifted to leave out the zone's centre, so states at a band's very edge aren't sampled; a negative barrier means that the Fermi level lies in the band, and its size is rough", "VASP supplied the band edges' small steps from the k-mesh to the true extrema, and the spin–orbit shift", "in choosing the cells, any more or less O than a stoichiometric face has was priced at whichever end of the semiconductor's range of chemical potentials favours it least"], "caution": "Some of these results are doubtful; see the notes after them.", "electron_barrier_eV": -0.19, "hole_barrier_eV": 2.69, "hse06_band_gap_eV": 2.5, "interface_energy_J_per_m2": -0.12, "interface_energy_with_no_reservoir_J_per_m2": 1.0, "values_are": "means over the cells", "cells_without_a_result": 0, "barrier_standard_error_eV": 0.19, "barrier_standard_error_is": "from the 0.27 eV by which such a contact's cells usually scatter", "chemical_potentials_against_the_elements_eV": {"Zn": -1.64, "O": -1.64, "Ti": -1.1, "P": -1.47}, "cells": [{"contact_face": "(211)", "contact_strains_percent": [0.9, -0.3], "area_angstrom2": 67.7, "formula": "O66P25Ti37Zn63", "electron_barrier_eV": -0.18, "hole_barrier_eV": 2.67, "interface_energy_J_per_m2": -0.12, "rough_electron_barriers_at_the_semiconductors_upper_and_lower_faces_from_the_field_in_its_middle_eV": [-0.33, -0.02], "k_mesh": [4, 4, 1], "largest_force_eV_per_angstrom": 0.069, "relaxation_settled": true, "thickest_mixed_layer_angstrom": 0.8, "contact_atoms": 62, "contact_atoms_over_3.6_angstrom_from_the_semiconductors": 35, "structure_from_the_learned_potential": {"lattice_angstrom": [[6.478, 0.0, 0.0], [0.0, 10.451, 0.0], [0.63, -2.417, 36.391]], "species": ["P", "P", "Ti", "Ti", "P", "P", "P", "P", "Ti", "Ti", "O", "Ti", "Ti", "P", "Ti", "Ti", "O", "O", "O", "Zn", "O", "O", "Zn", "Zn", "Zn", "Zn", "O", "O", "Zn", "Zn", "O", "O", "Zn", "O", "O", "O", "Zn", "O", "Zn", "Zn", "Zn", "O", "Zn", "Zn", "O", "Zn", "O", "O", "Zn", "O", "O", "O", "O", "Zn", "Zn", "Zn", "Zn", "Zn", "O", "Zn", "O", "Zn", "O", "Zn", "O", "Zn", "O", "Zn", "O", "Zn", "O", "Zn", "O", "Zn", "O", "Zn", "O", "Zn", "O", "Zn", "O", "Zn", "O", "Zn", "O", "Zn", "O", "Zn", "O", "Zn", "O", "Zn", "O", "Zn", "O", "Zn", "O", "Zn", "O", "Zn", "O", "Zn", "O", "Zn", "O", "Zn", "O", "Zn", "O", "Zn", "O", "Zn", "O", "Zn", "O", "Zn", "O", "Zn", "O", "Zn", "O", "Zn", "O", "O", "Zn", "Zn", "Zn", "O", "O", "Zn", "O", "Zn", "O", "Zn", "O", "Zn", "O", "O", "O", "Zn", "Zn", "O", "O", "Ti", "Ti", "Zn", "Ti", "Ti", "Ti", "P", "P", "Ti", "Ti", "P", "P", "P", "P", "Ti", "Ti", "Ti", "Ti", "Ti", "Ti", "P", "P", "Ti", "Ti", "P", "P", "P", "P", "Ti", "Ti", "Ti", "Ti", "Ti", "Ti", "P", "P", "Ti", "Ti", "P", "P", "P", "P", "Ti", "Ti", "Ti", "Ti", "Ti", "Ti"], "cartesian_positions_angstrom": [[1.852, 2.406, -16.461], [5.126, 8.875, -16.424], [0.582, 7.532, -15.575], [3.677, 3.797, -15.548], [2.893, 6.26, -15.557], [6.093, 5.104, -15.466], [2.021, 9.673, -15.141], [5.171, 1.595, -15.006], [3.863, 8.218, -14.533], [0.656, 3.162, -14.521], [2.435, 3.823, -13.815], [0.142, 10.444, -13.475], [3.476, 0.468, -13.322], [6.176, 8.042, -13.302], [2.951, 5.55, -13.194], [6.173, 5.446, -13.034], [6.424, 3.526, -12.753], [1.654, 0.565, -12.361], [5.098, 0.413, -12.221], [1.821, 7.973, -12.241], [4.477, 5.378, -12.127], [1.419, 5.751, -12.115], [4.79, 2.603, -12.06], [2.373, 2.571, -12.013], [4.263, 8.088, -11.986], [1.64, 10.386, -10.319], [1.577, 8.416, -10.317], [1.716, 3.158, -10.287], [4.906, 10.397, -10.222], [1.554, 5.11, -10.183], [4.766, 8.418, -10.183], [4.939, 3.142, -10.156], [4.772, 5.086, -10.101], [3.249, 0.557, -9.399], [0.059, 0.562, -9.383], [6.416, 5.801, -9.357], [6.444, 7.782, -9.365], [3.156, 5.801, -9.315], [0.108, 2.539, -9.314], [3.133, 7.775, -9.258], [3.301, 2.528, -9.244], [6.464, 8.426, -7.512], [0.017, 10.404, -7.459], [3.242, 10.415, -7.457], [0.036, 3.21, -7.479], [6.46, 5.187, -7.43], [3.21, 8.442, -7.447], [3.256, 3.211, -7.438], [3.214, 5.186, -7.396], [4.871, 0.603, -6.571], [1.627, 0.603, -6.556], [4.845, 5.84, -6.545], [1.592, 5.841, -6.535], [4.852, 7.821, -6.527], [1.584, 7.819, -6.51], [4.896, 2.584, -6.519], [1.632, 2.58, -6.5], [4.858, 0.004, -4.659], [4.859, 8.475, -4.687], [4.858, 5.226, -4.646], [4.861, 3.246, -4.683], [1.62, 0.002, -4.651], [1.616, 8.476, -4.677], [1.617, 5.226, -4.641], [1.62, 3.249, -4.672], [3.239, 7.846, -3.74], [3.239, 5.866, -3.74], [3.239, 2.62, -3.74], [3.239, 0.64, -3.74], [6.478, 7.846, -3.74], [6.478, 5.866, -3.74], [6.478, 2.62, -3.74], [6.478, 0.64, -3.74], [6.478, 0.008, -1.87], [6.478, 8.479, -1.87], [6.478, 5.233, -1.87], [6.478, 3.253, -1.87], [3.239, 0.008, -1.87], [3.239, 8.479, -1.87], [3.239, 5.233, -1.87], [3.239, 3.253, -1.87], [4.858, 7.846, -0.935], [4.858, 5.866, -0.935], [4.858, 2.62, -0.935], [4.858, 0.64, -0.935], [1.619, 7.846, -0.935], [1.619, 5.866, -0.935], [1.619, 2.62, -0.935], [1.619, 0.64, -0.935], [1.619, 0.008, 0.935], [1.619, 8.479, 0.935], [1.619, 5.233, 0.935], [1.619, 3.253, 0.935], [4.858, 0.008, 0.935], [4.858, 8.479, 0.935], [4.858, 5.233, 0.935], [4.858, 3.253, 0.935], [6.478, 7.846, 1.87], [6.478, 5.866, 1.87], [6.478, 2.62, 1.87], [6.478, 0.64, 1.87], [3.239, 7.846, 1.87], [3.239, 5.866, 1.87], [3.239, 2.62, 1.87], [3.239, 0.64, 1.87], [3.239, 0.008, 3.74], [3.239, 8.479, 3.74], [3.239, 5.233, 3.74], [3.239, 3.253, 3.74], [6.478, 0.008, 3.74], [6.478, 8.479, 3.74], [6.478, 5.233, 3.74], [6.478, 3.253, 3.74], [1.609, 7.823, 4.609], [1.614, 5.842, 4.72], [1.616, 2.627, 4.653], [1.633, 0.648, 4.71], [4.866, 7.844, 4.622], [4.861, 5.864, 4.66], [4.858, 2.591, 4.626], [4.859, 0.62, 4.717], [4.828, 5.174, 6.463], [1.539, 8.489, 6.468], [4.905, 8.463, 6.496], [4.918, 10.442, 6.575], [1.685, 10.457, 6.563], [1.594, 5.254, 6.593], [4.821, 3.209, 6.539], [1.598, 3.267, 6.568], [3.204, 7.89, 7.25], [3.269, 5.915, 7.398], [3.202, 2.587, 7.386], [0.068, 0.691, 7.487], [6.445, 2.647, 7.457], [6.368, 5.699, 7.552], [0.007, 7.821, 7.509], [3.32, 0.633, 7.593], [3.089, 8.995, 8.929], [1.269, 7.011, 9.025], [0.118, 10.199, 9.222], [3.92, 5.859, 9.22], [6.347, 3.601, 9.294], [3.021, 2.407, 9.451], [0.134, 5.581, 9.542], [3.368, 0.33, 9.638], [5.125, 8.275, 9.715], [2.158, 8.03, 10.265], [1.355, 2.9, 10.429], [4.576, 3.261, 10.424], [5.72, 1.205, 10.949], [2.436, 5.066, 10.939], [4.37, 6.572, 11.719], [1.188, 10.313, 11.792], [0.238, 7.888, 11.805], [3.68, 9.135, 11.817], [5.681, 4.583, 12.157], [2.444, 1.833, 12.298], [1.169, 5.864, 12.94], [4.438, 0.644, 13.027], [3.348, 3.901, 13.091], [0.102, 2.56, 13.153], [5.346, 8.45, 13.719], [2.108, 8.452, 13.688], [3.556, 6.496, 14.007], [0.316, 10.416, 14.056], [5.466, 5.13, 14.714], [2.214, 1.341, 14.77], [4.674, 2.598, 14.759], [1.432, 3.906, 14.732], [3.572, 9.776, 15.167], [0.341, 7.137, 15.158], [2.268, 5.856, 15.987], [5.504, 0.632, 16.028], [1.155, 9.176, 16.282], [4.406, 7.745, 16.291], [3.226, 3.236, 16.672], [-0.006, 3.249, 16.654], [1.387, 1.264, 17.083], [4.652, 5.21, 17.042], [3.374, 10.356, 17.717], [0.133, 6.57, 17.731], [2.472, 7.825, 17.843], [5.718, 9.11, 17.86], [1.417, 4.548, 18.181], [4.639, 1.933, 18.2], [0.035, 0.618, 19.082], [3.315, 5.868, 19.012], [5.491, 3.991, 19.222], [2.23, 2.484, 19.214], [1.035, 8.422, 19.823], [4.287, 8.491, 19.789]]}, "structure_relaxed_in_r2scan": {"lattice_angstrom": [[6.478, 0.0, 0.0], [0.0, 10.451, 0.0], [0.649, -2.418, 36.429]], "species": ["P", "P", "Ti", "Ti", "P", "P", "P", "P", "Ti", "Ti", "O", "Ti", "Ti", "P", "Ti", "Ti", "O", "O", "O", "Zn", "O", "O", "Zn", "Zn", "Zn", "Zn", "O", "O", "Zn", "Zn", "O", "O", "Zn", "O", "O", "O", "Zn", "O", "Zn", "Zn", "Zn", "O", "Zn", "Zn", "O", "Zn", "O", "O", "Zn", "O", "O", "O", "O", "Zn", "Zn", "Zn", "Zn", "Zn", "O", "Zn", "O", "Zn", "O", "Zn", "O", "Zn", "O", "Zn", "O", "Zn", "O", "Zn", "O", "Zn", "O", "Zn", "O", "Zn", "O", "Zn", "O", "Zn", "O", "Zn", "O", "Zn", "O", "Zn", "O", "Zn", "O", "Zn", "O", "Zn", "O", "Zn", "O", "Zn", "O", "Zn", "O", "Zn", "O", "Zn", "O", "Zn", "O", "Zn", "O", "Zn", "O", "Zn", "O", "Zn", "O", "Zn", "O", "Zn", "O", "Zn", "O", "Zn", "O", "O", "Zn", "Zn", "Zn", "O", "O", "Zn", "O", "Zn", "O", "Zn", "O", "Zn", "O", "O", "O", "Zn", "Zn", "O", "O", "Ti", "Ti", "Zn", "Ti", "Ti", "Ti", "P", "P", "Ti", "Ti", "P", "P", "P", "P", "Ti", "Ti", "Ti", "Ti", "Ti", "Ti", "P", "P", "Ti", "Ti", "P", "P", "P", "P", "Ti", "Ti", "Ti", "Ti", "Ti", "Ti", "P", "P", "Ti", "Ti", "P", "P", "P", "P", "Ti", "Ti", "Ti", "Ti", "Ti", "Ti"], "cartesian_positions_angstrom": [[1.825, 2.393, -16.449], [5.102, 8.865, -16.442], [0.552, 7.536, -15.581], [3.642, 3.765, -15.529], [2.87, 6.243, -15.562], [6.038, 5.116, -15.484], [2.002, 9.653, -15.179], [5.187, 1.59, -15.012], [3.833, 8.205, -14.525], [0.643, 3.201, -14.539], [2.445, 3.771, -13.817], [0.114, 10.484, -13.488], [3.515, 0.455, -13.352], [6.181, 8.063, -13.313], [2.979, 5.537, -13.197], [6.179, 5.468, -13.044], [6.468, 3.556, -12.733], [1.659, 0.636, -12.382], [5.109, 0.387, -12.178], [1.838, 7.983, -12.275], [4.497, 5.406, -12.103], [1.441, 5.796, -12.105], [4.802, 2.627, -12.074], [2.347, 2.614, -12.025], [4.273, 8.141, -12.002], [1.643, 10.428, -10.389], [1.586, 8.456, -10.327], [1.716, 3.19, -10.252], [4.91, 10.421, -10.23], [1.559, 5.14, -10.214], [4.769, 8.44, -10.177], [4.946, 3.164, -10.138], [4.776, 5.107, -10.123], [3.243, 0.566, -9.394], [0.072, 0.577, -9.378], [6.421, 5.827, -9.354], [6.456, 7.808, -9.396], [3.16, 5.827, -9.31], [0.111, 2.556, -9.316], [3.132, 7.807, -9.276], [3.306, 2.543, -9.267], [6.468, 8.435, -7.509], [0.024, 10.411, -7.484], [3.24, 10.425, -7.484], [0.037, 3.224, -7.457], [6.462, 5.202, -7.457], [3.21, 8.452, -7.439], [3.258, 3.218, -7.432], [3.214, 5.195, -7.423], [4.873, 0.607, -6.572], [1.629, 0.61, -6.55], [4.845, 5.846, -6.542], [1.594, 5.846, -6.531], [4.854, 7.828, -6.543], [1.585, 7.825, -6.52], [4.894, 2.59, -6.529], [1.636, 2.589, -6.508], [4.858, 0.004, -4.677], [4.859, 8.474, -4.681], [4.859, 5.227, -4.662], [4.861, 3.246, -4.673], [1.62, 0.002, -4.665], [1.616, 8.475, -4.668], [1.617, 5.227, -4.655], [1.621, 3.249, -4.661], [3.239, 7.846, -3.74], [3.239, 5.866, -3.74], [3.239, 2.62, -3.74], [3.239, 0.64, -3.74], [6.478, 7.846, -3.74], [6.478, 5.866, -3.74], [6.478, 2.62, -3.74], [6.478, 0.64, -3.74], [6.478, 0.008, -1.87], [6.478, 8.479, -1.87], [6.478, 5.233, -1.87], [6.478, 3.253, -1.87], [3.239, 0.008, -1.87], [3.239, 8.479, -1.87], [3.239, 5.233, -1.87], [3.239, 3.253, -1.87], [4.858, 7.846, -0.935], [4.858, 5.866, -0.935], [4.858, 2.62, -0.935], [4.858, 0.64, -0.935], [1.619, 7.846, -0.935], [1.619, 5.866, -0.935], [1.619, 2.62, -0.935], [1.619, 0.64, -0.935], [1.619, 0.008, 0.935], [1.619, 8.479, 0.935], [1.619, 5.233, 0.935], [1.619, 3.253, 0.935], [4.858, 0.008, 0.935], [4.858, 8.479, 0.935], [4.858, 5.233, 0.935], [4.858, 3.253, 0.935], [6.478, 7.846, 1.87], [6.478, 5.866, 1.87], [6.478, 2.62, 1.87], [6.478, 0.64, 1.87], [3.239, 7.846, 1.87], [3.239, 5.866, 1.87], [3.239, 2.62, 1.87], [3.239, 0.64, 1.87], [3.239, 0.008, 3.74], [3.239, 8.479, 3.74], [3.239, 5.233, 3.74], [3.239, 3.253, 3.74], [6.478, 0.008, 3.74], [6.478, 8.479, 3.74], [6.478, 5.233, 3.74], [6.478, 3.253, 3.74], [1.606, 7.833, 4.638], [1.618, 5.848, 4.701], [1.618, 2.629, 4.674], [1.63, 0.653, 4.695], [4.868, 7.846, 4.643], [4.862, 5.864, 4.64], [4.857, 2.591, 4.649], [4.858, 0.624, 4.704], [4.832, 5.195, 6.462], [1.516, 8.502, 6.474], [4.878, 8.475, 6.481], [4.899, 10.445, 6.594], [1.672, 10.469, 6.573], [1.632, 5.277, 6.592], [4.821, 3.222, 6.542], [1.625, 3.285, 6.564], [3.186, 7.912, 7.282], [3.292, 5.929, 7.404], [3.214, 2.578, 7.417], [0.052, 0.727, 7.47], [6.462, 2.67, 7.453], [6.401, 5.682, 7.504], [-0.009, 7.973, 7.634], [3.288, 0.631, 7.59], [3.08, 8.982, 8.952], [1.258, 7.032, 9.027], [0.104, 10.196, 9.214], [3.962, 5.874, 9.246], [6.424, 3.578, 9.293], [3.086, 2.446, 9.452], [0.149, 5.543, 9.423], [3.296, 0.313, 9.678], [5.051, 8.286, 9.716], [2.202, 7.949, 10.331], [1.468, 2.962, 10.458], [4.682, 3.222, 10.423], [5.698, 1.139, 10.956], [2.437, 5.125, 10.968], [4.405, 6.59, 11.758], [1.161, 10.3, 11.811], [0.248, 7.906, 11.821], [3.688, 9.134, 11.857], [5.694, 4.563, 12.173], [2.431, 1.831, 12.309], [1.148, 5.881, 12.927], [4.429, 0.644, 13.04], [3.357, 3.916, 13.088], [0.095, 2.531, 13.19], [5.366, 8.48, 13.759], [2.126, 8.417, 13.7], [3.588, 6.508, 14.042], [0.319, 10.425, 14.079], [5.477, 5.126, 14.742], [2.219, 1.35, 14.787], [4.663, 2.602, 14.785], [1.436, 3.895, 14.741], [3.551, 9.766, 15.194], [0.338, 7.14, 15.173], [2.243, 5.832, 15.987], [5.479, 0.626, 16.035], [1.142, 9.175, 16.301], [4.412, 7.739, 16.299], [3.209, 3.199, 16.69], [-0.014, 3.264, 16.654], [1.38, 1.276, 17.089], [4.637, 5.185, 17.045], [3.338, 10.357, 17.767], [0.105, 6.558, 17.745], [2.46, 7.82, 17.844], [5.705, 9.094, 17.884], [1.411, 4.544, 18.195], [4.629, 1.921, 18.222], [0.041, 0.608, 19.067], [3.316, 5.879, 19.008], [5.462, 3.966, 19.219], [2.204, 2.49, 19.246], [1.05, 8.394, 19.815], [4.304, 8.502, 19.844]]}}, {"contact_face": "(211)", "contact_strains_percent": [6.1, -5.2], "area_angstrom2": 67.7, "formula": "O64P25Ti38Zn61", "electron_barrier_eV": -0.21, "hole_barrier_eV": 2.71, "interface_energy_J_per_m2": -0.12, "rough_electron_barriers_at_the_semiconductors_upper_and_lower_faces_from_the_field_in_its_middle_eV": [-0.01, -0.41], "k_mesh": [4, 2, 1], "largest_force_eV_per_angstrom": 0.061, "relaxation_settled": true, "thickest_mixed_layer_angstrom": 0.4, "contact_atoms": 63, "contact_atoms_over_3.6_angstrom_from_the_semiconductors": 35, "structure_from_the_learned_potential": {"lattice_angstrom": [[3.239, 5.226, 0.0], [-9.716, 5.226, 0.0], [-0.43, 1.013, 35.96]], "species": ["P", "P", "P", "Ti", "Ti", "P", "P", "P", "Ti", "Ti", "Ti", "Ti", "P", "O", "Zn", "Ti", "O", "O", "Ti", "Zn", "O", "Zn", "O", "O", "Zn", "Zn", "O", "Zn", "O", "O", "O", "O", "Zn", "O", "Zn", "Zn", "Zn", "Zn", "O", "Zn", "O", "Zn", "O", "Zn", "O", "Zn", "O", "Zn", "O", "Zn", "O", "Zn", "O", "Zn", "O", "Zn", "O", "Zn", "O", "Zn", "O", "Zn", "O", "Zn", "O", "Zn", "O", "Zn", "O", "Zn", "O", "Zn", "O", "Zn", "O", "Zn", "O", "Zn", "O", "Zn", "O", "Zn", "O", "Zn", "O", "Zn", "O", "Zn", "O", "Zn", "O", "Zn", "O", "Zn", "O", "Zn", "O", "Zn", "O", "Zn", "O", "Zn", "Zn", "Zn", "Zn", "O", "O", "O", "O", "O", "Zn", "Zn", "Zn", "Zn", "O", "O", "O", "Zn", "O", "Zn", "Zn", "O", "Zn", "O", "O", "O", "Zn", "Zn", "O", "Zn", "Zn", "O", "O", "Zn", "O", "O", "Zn", "Zn", "Ti", "O", "O", "Ti", "Ti", "Ti", "Ti", "Ti", "P", "P", "Ti", "Ti", "P", "P", "P", "P", "Ti", "Ti", "Ti", "Ti", "Ti", "Ti", "P", "P", "Ti", "Ti", "P", "P", "P", "P", "Ti", "Ti", "Ti", "Ti", "Ti", "Ti", "P", "P", "Ti", "Ti", "P", "P", "P", "P", "Ti", "Ti", "Ti", "Ti", "Ti", "Ti"], "cartesian_positions_angstrom": [[-0.992, 6.36, -12.836], [-6.285, 5.68, -12.666], [3.104, 5.27, -12.363], [-6.544, 8.023, -12.093], [-1.892, 1.958, -12.087], [-3.087, 4.209, -11.827], [0.576, 3.082, -11.611], [-4.079, 8.135, -11.623], [-0.901, 4.893, -10.95], [-7.926, 5.186, -10.791], [-4.783, 5.641, -10.438], [2.056, 4.748, -10.343], [0.57, 6.443, -9.678], [-4.7, 3.759, -9.624], [-6.633, 7.697, -9.436], [-0.31, 2.328, -9.356], [-9.374, 5.685, -9.354], [-6.562, 5.396, -9.335], [-3.112, 8.365, -9.321], [-2.703, 3.538, -9.32], [-3.616, 6.462, -9.159], [-0.026, 5.188, -7.68], [-0.035, 3.088, -7.606], [-6.516, 8.323, -7.525], [-3.215, 5.444, -7.421], [-6.487, 10.302, -7.394], [-3.262, 8.534, -7.409], [-6.489, 5.315, -7.311], [-3.171, 3.484, -7.328], [-1.506, 5.923, -6.603], [1.58, 5.756, -6.584], [-8.165, 5.818, -6.508], [-4.752, 2.684, -6.553], [-4.868, 5.899, -6.48], [-4.888, 7.854, -6.496], [1.572, 2.566, -6.521], [-1.689, 2.528, -6.51], [-1.612, 5.243, -4.693], [-1.604, 3.248, -4.701], [1.61, 5.222, -4.645], [1.617, 3.238, -4.71], [-4.851, 5.212, -4.608], [-4.865, 3.242, -4.684], [-8.099, 5.226, -4.596], [-4.864, 8.485, -4.67], [-3.239, 2.62, -3.74], [0.0, 5.866, -3.74], [0.0, 2.62, -3.74], [0.0, 0.64, -3.74], [-3.239, 7.846, -3.74], [-3.239, 5.866, -3.74], [-6.478, 7.846, -3.74], [-6.478, 5.866, -3.74], [0.0, 5.233, -1.87], [0.0, 3.253, -1.87], [0.0, 0.008, -1.87], [-6.478, 8.479, -1.87], [-3.239, 5.233, -1.87], [-3.239, 3.253, -1.87], [-6.478, 5.233, -1.87], [-3.239, 8.479, -1.87], [-1.619, 2.62, -0.935], [1.619, 5.866, -0.935], [1.619, 2.62, -0.935], [-8.097, 5.866, -0.935], [-4.858, 2.62, -0.935], [-1.619, 5.866, -0.935], [-4.858, 7.846, -0.935], [-4.858, 5.866, -0.935], [1.619, 5.233, 0.935], [1.619, 3.253, 0.935], [-8.097, 5.233, 0.935], [-4.858, 8.479, 0.935], [-1.619, 5.233, 0.935], [-1.619, 3.253, 0.935], [-4.858, 5.233, 0.935], [-4.858, 3.253, 0.935], [0.0, 2.62, 1.87], [0.0, 0.64, 1.87], [-6.478, 7.846, 1.87], [-6.478, 5.866, 1.87], [-3.239, 2.62, 1.87], [0.0, 5.866, 1.87], [-3.239, 7.846, 1.87], [-3.239, 5.866, 1.87], [0.0, 0.008, 3.74], [-6.478, 8.479, 3.74], [-6.478, 5.233, 3.74], [-3.239, 8.479, 3.74], [0.0, 5.233, 3.74], [0.0, 3.253, 3.74], [-3.239, 5.233, 3.74], [-3.239, 3.253, 3.74], [1.617, 2.616, 4.65], [-8.091, 5.859, 4.69], [-4.859, 7.844, 4.655], [-4.861, 5.864, 4.694], [-1.618, 2.612, 4.644], [1.624, 5.861, 4.674], [-4.856, 2.621, 4.648], [-1.627, 5.87, 4.668], [-1.644, 5.211, 6.503], [-8.08, 5.205, 6.527], [1.639, 5.214, 6.519], [-4.867, 5.222, 6.537], [-1.608, 3.238, 6.531], [-4.862, 3.246, 6.54], [1.616, 3.23, 6.543], [-4.865, 8.447, 6.563], [-0.014, 5.858, 7.391], [-3.227, 2.6, 7.414], [-3.227, 7.816, 7.424], [-6.5, 7.812, 7.441], [-0.004, 2.576, 7.439], [0.028, 0.597, 7.48], [-3.252, 5.844, 7.502], [-6.473, 5.825, 7.544], [0.007, 5.219, 9.217], [-3.214, 3.252, 9.294], [-3.2, 5.207, 9.334], [-6.459, 10.415, 9.336], [0.012, 3.249, 9.319], [-6.533, 5.147, 9.361], [-3.24, 8.392, 9.368], [-6.534, 8.417, 9.366], [1.618, 5.908, 10.032], [-4.897, 7.744, 10.099], [-1.55, 7.818, 10.215], [-1.582, 5.838, 10.247], [1.554, 2.594, 10.295], [-1.595, 2.778, 10.315], [-4.87, 5.688, 10.393], [-8.11, 5.805, 10.38], [1.275, 6.237, 11.889], [-4.792, 3.447, 12.071], [-5.03, 7.686, 12.08], [-1.132, 5.391, 12.131], [-7.657, 5.323, 12.232], [-4.793, 5.538, 12.314], [1.458, 3.039, 12.297], [-3.022, 6.076, 12.753], [-3.248, 8.101, 13.091], [-6.574, 7.894, 13.251], [-3.395, 2.686, 13.388], [0.032, 2.122, 13.359], [1.057, 4.654, 13.848], [-6.212, 10.205, 14.026], [-1.416, 3.867, 14.207], [-2.126, 6.219, 14.715], [-7.042, 5.556, 14.748], [-4.851, 6.947, 14.885], [-5.112, 3.741, 14.909], [1.432, 2.481, 15.301], [0.377, 6.393, 15.378], [-6.175, 8.675, 16.087], [-2.98, 3.443, 16.194], [-0.406, 0.926, 16.226], [-0.06, 4.13, 16.351], [-3.332, 8.103, 16.728], [-4.956, 5.494, 16.829], [-7.666, 5.0, 17.092], [-2.466, 5.739, 17.133], [-7.926, 7.268, 17.849], [-0.129, 6.507, 17.893], [-1.118, 2.623, 17.898], [1.818, 4.609, 17.912], [-4.677, 3.376, 18.294], [-5.486, 7.302, 18.32], [-5.73, 9.57, 19.085], [-2.479, 4.235, 19.08], [-3.174, 6.976, 19.327], [-6.162, 5.058, 19.348], [0.412, 3.784, 19.748], [-1.162, 1.146, 19.821], [-0.774, 5.835, 20.124], [-8.413, 6.621, 20.155], [-4.255, 2.902, 20.847], [-6.144, 7.402, 20.934], [-3.89, 8.732, 20.894], [-4.302, 5.455, 20.915], [2.311, 4.302, 21.338], [-1.772, 2.888, 21.378], [-2.168, 5.209, 21.98], [-8.404, 5.145, 22.128], [0.653, 2.685, 22.304], [0.564, 5.799, 22.438], [-5.532, 4.598, 22.836], [-3.971, 7.302, 22.822]]}, "structure_relaxed_in_r2scan": {"lattice_angstrom": [[3.239, 5.226, 0.0], [-9.716, 5.226, 0.0], [-0.43, 0.967, 35.993]], "species": ["P", "P", "P", "Ti", "Ti", "P", "P", "P", "Ti", "Ti", "Ti", "Ti", "P", "O", "Zn", "Ti", "O", "O", "Ti", "Zn", "O", "Zn", "O", "O", "Zn", "Zn", "O", "Zn", "O", "O", "O", "O", "Zn", "O", "Zn", "Zn", "Zn", "Zn", "O", "Zn", "O", "Zn", "O", "Zn", "O", "Zn", "O", "Zn", "O", "Zn", "O", "Zn", "O", "Zn", "O", "Zn", "O", "Zn", "O", "Zn", "O", "Zn", "O", "Zn", "O", "Zn", "O", "Zn", "O", "Zn", "O", "Zn", "O", "Zn", "O", "Zn", "O", "Zn", "O", "Zn", "O", "Zn", "O", "Zn", "O", "Zn", "O", "Zn", "O", "Zn", "O", "Zn", "O", "Zn", "O", "Zn", "O", "Zn", "O", "Zn", "O", "Zn", "Zn", "Zn", "Zn", "O", "O", "O", "O", "O", "Zn", "Zn", "Zn", "Zn", "O", "O", "O", "Zn", "O", "Zn", "Zn", "O", "Zn", "O", "O", "O", "Zn", "Zn", "O", "Zn", "Zn", "O", "O", "Zn", "O", "O", "Zn", "Zn", "Ti", "O", "O", "Ti", "Ti", "Ti", "Ti", "Ti", "P", "P", "Ti", "Ti", "P", "P", "P", "P", "Ti", "Ti", "Ti", "Ti", "Ti", "Ti", "P", "P", "Ti", "Ti", "P", "P", "P", "P", "Ti", "Ti", "Ti", "Ti", "Ti", "Ti", "P", "P", "Ti", "Ti", "P", "P", "P", "P", "Ti", "Ti", "Ti", "Ti", "Ti", "Ti"], "cartesian_positions_angstrom": [[-0.989, 6.395, -12.836], [-6.277, 5.701, -12.677], [3.076, 5.313, -12.366], [-6.58, 8.033, -12.035], [-1.943, 2.024, -12.073], [-3.099, 4.27, -11.808], [0.545, 3.087, -11.629], [-4.144, 8.156, -11.615], [-0.896, 4.936, -10.919], [-7.993, 5.272, -10.801], [-4.778, 5.657, -10.436], [2.03, 4.801, -10.355], [0.584, 6.514, -9.672], [-4.722, 3.704, -9.614], [-6.52, 7.824, -9.418], [-0.327, 2.383, -9.403], [-9.378, 5.74, -9.352], [-6.626, 5.293, -9.365], [-3.137, 8.378, -9.342], [-2.727, 3.591, -9.301], [-3.633, 6.465, -9.12], [-0.068, 5.14, -7.758], [-0.022, 3.066, -7.573], [-6.472, 8.354, -7.5], [-3.215, 5.467, -7.42], [-6.483, 10.346, -7.433], [-3.256, 8.535, -7.398], [-6.486, 5.321, -7.356], [-3.179, 3.517, -7.283], [-1.502, 5.935, -6.593], [1.567, 5.748, -6.605], [-8.149, 5.833, -6.512], [-4.753, 2.687, -6.556], [-4.886, 5.909, -6.47], [-4.866, 7.862, -6.479], [1.593, 2.593, -6.541], [-1.684, 2.525, -6.538], [-1.607, 5.234, -4.722], [-1.605, 3.24, -4.691], [1.606, 5.23, -4.69], [1.62, 3.239, -4.696], [-4.852, 5.208, -4.627], [-4.866, 3.243, -4.661], [-8.1, 5.239, -4.627], [-4.861, 8.496, -4.642], [-3.239, 2.62, -3.74], [0.0, 5.866, -3.74], [0.0, 2.62, -3.74], [0.0, 0.64, -3.74], [-3.239, 7.846, -3.74], [-3.239, 5.866, -3.74], [-6.478, 7.846, -3.74], [-6.478, 5.866, -3.74], [0.0, 5.233, -1.87], [0.0, 3.253, -1.87], [0.0, 0.008, -1.87], [-6.478, 8.479, -1.87], [-3.239, 5.233, -1.87], [-3.239, 3.253, -1.87], [-6.478, 5.233, -1.87], [-3.239, 8.479, -1.87], [-1.619, 2.62, -0.935], [1.619, 5.866, -0.935], [1.619, 2.62, -0.935], [-8.097, 5.866, -0.935], [-4.858, 2.62, -0.935], [-1.619, 5.866, -0.935], [-4.858, 7.846, -0.935], [-4.858, 5.866, -0.935], [1.619, 5.233, 0.935], [1.619, 3.253, 0.935], [-8.097, 5.233, 0.935], [-4.858, 8.479, 0.935], [-1.619, 5.233, 0.935], [-1.619, 3.253, 0.935], [-4.858, 5.233, 0.935], [-4.858, 3.253, 0.935], [0.0, 2.62, 1.87], [0.0, 0.64, 1.87], [-6.478, 7.846, 1.87], [-6.478, 5.866, 1.87], [-3.239, 2.62, 1.87], [0.0, 5.866, 1.87], [-3.239, 7.846, 1.87], [-3.239, 5.866, 1.87], [0.0, 0.008, 3.74], [-6.478, 8.479, 3.74], [-6.478, 5.233, 3.74], [-3.239, 8.479, 3.74], [0.0, 5.233, 3.74], [0.0, 3.253, 3.74], [-3.239, 5.233, 3.74], [-3.239, 3.253, 3.74], [1.616, 2.618, 4.667], [-8.09, 5.86, 4.678], [-4.859, 7.846, 4.671], [-4.862, 5.865, 4.683], [-1.618, 2.61, 4.659], [1.625, 5.858, 4.665], [-4.856, 2.621, 4.666], [-1.627, 5.871, 4.656], [-1.641, 5.221, 6.513], [-8.068, 5.216, 6.536], [1.644, 5.22, 6.534], [-4.86, 5.231, 6.548], [-1.605, 3.247, 6.522], [-4.855, 3.257, 6.537], [1.617, 3.236, 6.542], [-4.86, 8.458, 6.56], [-0.01, 5.874, 7.37], [-3.215, 2.614, 7.453], [-3.216, 7.834, 7.45], [-6.498, 7.831, 7.465], [-0.013, 2.587, 7.473], [0.04, 0.608, 7.465], [-3.249, 5.864, 7.488], [-6.467, 5.842, 7.542], [0.013, 5.259, 9.226], [-3.197, 3.283, 9.297], [-3.197, 5.231, 9.352], [-6.435, 10.445, 9.354], [0.009, 3.282, 9.317], [-6.503, 5.178, 9.39], [-3.234, 8.427, 9.363], [-6.514, 8.442, 9.368], [1.642, 5.965, 9.989], [-4.878, 7.753, 10.114], [-1.529, 7.859, 10.24], [-1.583, 5.897, 10.217], [1.554, 2.634, 10.292], [-1.583, 2.864, 10.43], [-4.854, 5.729, 10.403], [-8.089, 5.838, 10.387], [1.261, 6.164, 11.851], [-4.784, 3.453, 12.072], [-5.016, 7.712, 12.079], [-1.18, 5.24, 12.102], [-7.617, 5.344, 12.247], [-4.782, 5.58, 12.363], [1.479, 3.088, 12.264], [-2.975, 6.077, 12.789], [-3.23, 8.135, 13.048], [-6.579, 7.903, 13.228], [-3.351, 2.644, 13.37], [0.07, 2.106, 13.275], [1.035, 4.663, 13.856], [-6.223, 10.212, 14.026], [-1.411, 3.803, 14.258], [-2.148, 6.214, 14.699], [-7.077, 5.581, 14.786], [-4.845, 6.9, 14.868], [-5.159, 3.697, 14.916], [1.385, 2.523, 15.293], [0.338, 6.402, 15.377], [-6.159, 8.654, 16.032], [-3.024, 3.448, 16.196], [-0.465, 0.972, 16.169], [-0.097, 4.17, 16.416], [-3.343, 8.085, 16.73], [-4.944, 5.475, 16.826], [-7.637, 4.99, 17.106], [-2.458, 5.715, 17.133], [-7.918, 7.27, 17.839], [-0.148, 6.495, 17.934], [-1.135, 2.603, 17.912], [1.829, 4.62, 17.887], [-4.688, 3.356, 18.298], [-5.484, 7.298, 18.32], [-5.761, 9.58, 19.054], [-2.483, 4.223, 19.077], [-3.205, 6.979, 19.34], [-6.141, 5.041, 19.351], [0.412, 3.776, 19.718], [-1.22, 1.132, 19.86], [-0.778, 5.823, 20.166], [-8.441, 6.607, 20.154], [-4.238, 2.896, 20.877], [-6.183, 7.398, 20.981], [-3.904, 8.721, 20.913], [-4.314, 5.453, 20.931], [2.284, 4.28, 21.357], [-1.802, 2.901, 21.387], [-2.188, 5.216, 22.013], [-8.422, 5.114, 22.134], [0.568, 2.68, 22.277], [0.566, 5.78, 22.482], [-5.521, 4.582, 22.86], [-3.956, 7.3, 22.847]]}}], "notes_on_the_results": {"notes": ["in cell 2 one or more of the contact's atoms have at least four O neighbours, as in their oxide, which the mixed layer's thickness can miss; the barrier is that of this reacted interface", "at electron barriers under 0.37 eV the Fermi level is inside r²SCAN's own conduction band, whose electrons may hold the barrier up", "a negative interface energy may mean that the two crystals gain by reacting, or may come from where a free chemical potential was put in its range. The barrier is that of the arrangements found, and another search could give a different one", "the search could add or remove atoms at the chemical potentials given, as if from a reservoir, and the interface energy includes what that gained; had the two crystals been their only source, with pure elements left over, the same cells would give 1.00 J/m², or less if those elements reacted in turn"]}, "run_times": ["structure search with the learned potential PET-MAD, 3 runs (187 to 191 atoms): 829 to 1,060 s each on 16 vCPUs (AMD EPYC).", "r²SCAN relaxation in our DFT code, 2 runs (188 to 191 atoms): 302 s each on 16 vCPUs (Intel Xeon).", "r²SCAN single point in our DFT code (191 atoms): 1,650 s on 16 vCPUs (Intel Xeon).", "r²SCAN single point in our DFT code (188 atoms): 182 s on 16 vCPUs (Intel Xeon)."]}